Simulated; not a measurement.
{"conductor": "Ta (bcc)", "boundary": "Σ31 (7-32)[11-2] symmetric tilt boundary", "disorientation_deg": 52.2, "series": ["The resistance of grain boundaries in Ta (bcc): symmetric tilt about [11-2]", "The resistance of the Σ31 (7-32)[11-2] symmetric tilt boundary in cubic conductors"], "method": "Landauer transmission at zero bias between two semi-infinite perfect crystals, from plane-wave PAW DFT in our DFT code, in r²SCAN, PBEsol, LAK (the meta-GGA of Lebeda, Aschebrock and Kümmel) and PBEsol+SOC (with spin–orbit coupling), all on one structure. The junction's potential comes from a slab of 118 atoms, with about 15 Å or more of each crystal, k-points that span 38 Å or more, a Gaussian smearing of 0.1 eV and no search for lower electronic states. Each crystal's potential comes from a bulk run of its own. The plane waves fade out smoothly around 330 eV in r²SCAN, 300 eV in PBEsol, 570 eV in LAK and 300 eV in PBEsol+SOC. The conductance per area, G, is averaged over the electrons' energies at 300 K, with the atoms at rest, and is summed over 325 inequivalent k-points in r²SCAN, which the program refined. With G₁ and G₂ the perfect crystals' ballistic conductances, the specific resistance is 1/G − (1/G₁ + 1/G₂)/2, a formula that takes the arriving electrons' directions to be randomised. 1 fΩ m² is 10⁻¹⁵ Ω m². In r²SCAN, PBEsol, LAK and PBEsol+SOC we left out the program's second self-consistent run, at 300 K and on refined k-points.", "structure_found_by": "The clean boundary is flat, ordered and at 0 K. 3,827 trials on interatomic potentials, ranked by the learned potential PET-MAD, proposed its forms. r²SCAN relaxed the best in a periodic bicrystal, whose boundaries are about 13 Å apart, and this is the lowest that ended soundly, or the simplest that ties with it. It was then set between two perfect crystals at r²SCAN's lattice, which were held at the offset of that bicrystal's grains, and r²SCAN relaxed the 20 Å between them again, in a slab with about 7 Å or more of each.", "tests": "On 15 ordered grain boundaries in 11 conductors, 25 Å of each crystal in the slab changed the resistance by at most 0.5%. Relaxing a region about 10 Å thicker around each of those boundaries changed its resistance by at most 2%. As a second code, SIESTA with TBtrans repeated 200 of our smaller ordered boundaries in PBEsol, on the same structures and by the same formula. Of those, 95 had a guest, and 183 were drawn at random. It gave no result on 2 more. Our DFT code's whole resistance differed from SIESTA's by a median 1.3%, and by at most 20%.", "lab_check": "This method missed its lab check. As a share of what measured polycrystals show for each boundary crossed, which is itself uncertain by up to twofold, the median resistance of clean coincidence boundaries was about 90% in Al, 20% in Cu and 20% in Ni. Against less certain measurements it was about 50% in Au and 80% in Mo. Aluminium's coherent twin resisted 9 times as much as in its one measurement, in each of two programs. Earlier studies by this method missed too, as real boundaries in bulk metals resisted more than the calculated ones.", "results": {"r²SCAN": {"specific_resistance_fOhm_m2": 0.643, "conductance_per_fOhm_m2": 0.821, "perfect_crystal's_ballistic_conductance_per_fOhm_m2": 1.74, "percent_of_channels_reflected": 52.8, "program's_estimate_of_the_k_sum's_error_in_the_conductance_percent": 0.8}, "PBEsol": {"specific_resistance_fOhm_m2": 0.597, "conductance_per_fOhm_m2": 0.8641, "perfect_crystal's_ballistic_conductance_per_fOhm_m2": 1.79, "percent_of_channels_reflected": 51.6, "program's_estimate_of_the_k_sum's_error_in_the_conductance_percent": 0.8}, "LAK": {"specific_resistance_fOhm_m2": 0.715, "conductance_per_fOhm_m2": 0.7582, "perfect_crystal's_ballistic_conductance_per_fOhm_m2": 1.66, "percent_of_channels_reflected": 54.2, "program's_estimate_of_the_k_sum's_error_in_the_conductance_percent": 0.7}, "PBEsol+SOC": {"specific_resistance_fOhm_m2": 0.615, "conductance_per_fOhm_m2": 0.8491, "perfect_crystal's_ballistic_conductance_per_fOhm_m2": 1.78, "percent_of_channels_reflected": 52.2, "program's_estimate_of_the_k_sum's_error_in_the_conductance_percent": 0.8}}, "range_across_methods_as_percent_of_their_mean": 18.4, "resistivity_that_one_such_boundary_across_a_line_every_10_nm_would_add_uOhm_cm": {"r²SCAN": 6.43, "PBEsol": 5.97, "LAK": 7.15, "PBEsol+SOC": 6.15}, "copper_calculated_likewise": {"boundary": "Σ5 (210)[001] symmetric tilt boundary", "specific_resistance_fOhm_m2": {"r²SCAN": 0.142, "PBEsol": 0.14, "LAK": 0.146}, "this_boundary's_over_that": {"r²SCAN": 4.5, "PBEsol": 4.3, "LAK": 4.9}}, "the_boundary": {"about": "In r²SCAN, for the clean boundary in the periodic bicrystal. A bond joins atoms within 3.99 Å. An atom is disturbed if its neighbours lie, as a root mean square, over a tenth of the shortest bond from their places in either grain.", "lattice_constants_A": [3.305, 3.305, 3.305], "energy_J_m2": 1.284, "excess_volume_A3_per_A2": 0.21, "repeat's_area_A2": 43.0, "the_boundary's_plane_is": "a glide plane", "disturbed_atoms_per_nm2": 32.6, "net_bonds_missing_per_nm2": 4.7, "shortest_distances_A": {"bicrystal": {"Ta–Ta": 2.57}, "bulk": {"Ta–Ta": 2.86}}}, "its_electrons": {"method": "r²SCAN", "percent_reflected_at_0.15_eV_below_the_Fermi_level_at_it_and_0.15_eV_above": [53, 53, 54], "least_and_most_Bader_charge_e": {"between_the_crystals": {"Ta": [-0.17, 0.16]}, "in_the_lower_crystal": {"Ta": 0.0}}}, "structure": {"repeat_in_the_plane_A": [[8.0951, 0.0, 0.0], [1.3492, 5.3118, 0.0]], "lower_crystal": {"fills_the_heights_below_A": 3.462, "vectors_A": [[1.3492, 5.3118, 0.0], [-8.0951, 0.0, 0.0], [2.6984, 0.8567, 0.4197]], "atoms_A": [["Ta", 5.059, 3.984, 6.61]]}, "atoms_between_A": [["Ta", 3.718, 3.296, 3.662], ["Ta", 6.413, 4.155, 4.101], ["Ta", 9.101, 5.015, 4.52], ["Ta", 2.356, 0.553, 4.922], ["Ta", 5.061, 1.416, 5.365], ["Ta", 7.752, 2.283, 5.782], ["Ta", 2.359, 3.128, 6.172], ["Ta", 5.075, 3.98, 6.619], ["Ta", 7.756, 4.854, 7.054], ["Ta", 1.005, 0.394, 7.419], ["Ta", 3.731, 1.228, 7.865], ["Ta", 6.393, 2.112, 8.342], ["Ta", 1.006, 2.977, 8.688], ["Ta", 3.772, 3.804, 9.083], ["Ta", 6.416, 4.712, 9.677], ["Ta", 7.742, 0.259, 9.938], ["Ta", 2.444, 1.007, 10.278], ["Ta", 5.077, 1.963, 11.012], ["Ta", 7.78, 2.812, 11.191], ["Ta", 2.487, 3.567, 11.362], ["Ta", 4.994, 4.561, 12.476], ["Ta", 6.362, 0.021, 12.546], ["Ta", 1.07, 0.862, 12.616], ["Ta", 1.744, 3.518, 13.823], ["Ta", 7.036, 2.677, 13.893], ["Ta", 4.32, 1.906, 13.963], ["Ta", 1.812, 0.911, 15.077], ["Ta", 7.106, 0.156, 15.248], ["Ta", 5.751, 4.619, 15.427], ["Ta", 3.119, 3.663, 16.161], ["Ta", 8.416, 2.915, 16.501], ["Ta", 5.741, 2.056, 16.761], ["Ta", 3.097, 1.148, 17.356], ["Ta", 0.331, 0.321, 17.75], ["Ta", 7.068, 4.768, 18.097], ["Ta", 4.405, 3.884, 18.574], ["Ta", 1.68, 3.05, 19.02], ["Ta", 7.081, 2.199, 19.385], ["Ta", 4.401, 1.324, 19.82], ["Ta", 1.684, 0.472, 20.267], ["Ta", 8.427, 4.939, 20.657], ["Ta", 5.735, 4.072, 21.073], ["Ta", 3.031, 3.208, 21.516], ["Ta", 8.427, 2.359, 21.919], ["Ta", 5.739, 1.499, 22.338], ["Ta", 3.044, 0.64, 22.777]], "upper_crystal": {"fills_the_heights_above_A": 22.977, "vectors_A": [[-1.3492, -5.3118, 0.0], [8.0951, 0.0, 0.0], [-2.6984, -0.8567, 0.4197]], "atoms_A": [["Ta", 4.385, 1.328, 19.829]]}}, "run_times": ["r²SCAN relaxation between two leads, in our DFT code (80 atoms): 121 s on 32 vCPUs (AMD EPYC).", "r²SCAN transmission in our DFT code (118 atoms): 92 s on one H100.", "PBEsol transmission in our DFT code (118 atoms): 73 s on one H100.", "LAK transmission in our DFT code (118 atoms): 109 s on one H100.", "PBEsol+SOC transmission in our DFT code (118 atoms): 398 s on one H100."]}